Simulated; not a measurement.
{"formula": "Ca(BH4)2", "space_group": "P4_2/m", "property": "Bader charges", "method": {"name": "r²SCAN, with Bader's analysis of the density", "program": "our DFT code", "known_error": "In our tests on over 100 crystals, our DFT code's and VASP's mean charges of an element differed by 0.01 e in the median, and by about 0.3 e at most, in perchlorates, where our DFT code's match a calculation with all the electrons."}, "notes": ["A Bader charge is not an oxidation state: in a salt it's usually smaller, and in an alloy it also counts how the atoms share the space.", "Our own script averages the atoms' charges, and gives any maximum of the density on a bond between two like atoms of a non-metal or metalloid to those atoms.", "The remaining notes are on the crystal's structure and ground state.", "The gap in r²SCAN is typically 20 to 30% too narrow, by our tests."], "caution": "The crystal's structure or ground state is in some doubt; see the notes after the results.", "structure": {"cell": {"a": 6.686, "c": 4.373}, "sites": [["Ca", "2c", 0, 0.5, 0], ["B", "4j", 0.2794, 0.1844, 0], ["H", "4j", 0.0983, 0.1736, 0], ["H", "4j", 0.3336, 0.011, 0], ["H", "8k", 0.2731, 0.6596, 0.2742]], "relaxed_in": "r²SCAN", "starting_structure": "a calculated one from the Materials Project"}, "values": {"mean_charges_e": {"Ca": 1.62, "B": 1.78, "H": -0.65}, "mean_basin_volumes_Å3": {"Ca": 13.2, "B": 3.6, "H": 9.6}}, "ground_state": {"method": "r²SCAN", "program": "our DFT code", "energy_above_hull_meV_per_atom": 9, "magnetic_order": "none"}, "notes_on_the_results": {"notes": ["The remaining notes are on the crystal's structure and ground state.", "The crystal lies 9 meV per atom above another structure of this formula, one from the Materials Project in space group Fddd."]}, "run_times": {"this_property": ["Our DFT code, r²SCAN single point with Bader charges (22 atoms, 192 k-points): 18 s on 4 vCPUs (AMD EPYC)."]}}